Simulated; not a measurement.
{"formula": "MgMoN2", "space_group": "P6_3/mmc", "property": "self-trapping of a carrier as a small polaron", "of": {"carrier": "electron"}, "method": {"name": "r²SCAN supercell at one k-point, searched from several distortions in PBEsol, with the carrier's self-interaction avoided by taking its energy from an orbital of the distorted, neutral cell and its forces from a run with a twentieth of it", "program": "VASP 6.6.1, with our DFT code for the permittivities", "known_error": "In 34 cases in oxides and halides, of which only three were free holes, it agreed with measurement on whether a carrier traps itself."}, "notes": ["A starting distortion around a single atom was calculated for Mo, and for no other element."], "structure": {"cell": {"a": 2.909, "c": 10.527}, "sites": [["Mg", "2a", 0, 0, 0], ["Mo", "2c", "1/3", "2/3", 0.25], ["N", "4f", "1/3", "2/3", 0.6275]], "relaxed_in": "r²SCAN", "starting_structure": "a measured one from the Crystallography Open Database"}, "values": {"trapping_energy_eV": 0.0}, "ground_state": {"method": "r²SCAN", "program": "our DFT code", "energy_above_hull_meV_per_atom": 0, "magnetic_order": "none"}, "notes_on_the_results": {"notes": ["The supercell has 96 atoms, and its images lie 10.1 Å apart. In that cell, at one mean-value k-point, away from Γ, VASP relaxed two starting distortions with PBEsol, in which none bound the electron, and then the likeliest of them with r²SCAN. In r²SCAN, at that k-point, the undistorted cell's lowest empty orbital is 90% on Mo and 10% on N, counting only what lies within spheres about the atoms, which would miss much of it if it is s-like.", "No self-trapped electron was found. From the likeliest starting structure it spread too far to count as localised in both functionals, even when the forces that it exerts on the atoms were artificially increased. So the trapping energy is given as 0. A large polaron, wider than the cell, isn't ruled out.", "The remaining notes are on the crystal's structure and ground state.", "At its size, the gap in r²SCAN is typically 20 to 40% too narrow, by our tests, and can be under half the real one."]}, "run_times": {"this_property": ["Our DFT code, r²SCAN single point (8 atoms, 192 k-points): 4 s on 4 vCPUs (AMD EPYC).", "Our DFT code, r²SCAN DFPT Γ-point phonons, permittivity and Born charges with their ground state (8 atoms, 243 k-points, 243-point k-mesh for the density and further k-points of its own for the field's response): 12 s on 16 vCPUs (AMD EPYC).", "pydefect, finite-size charge corrections, 2 runs: 3 to 4 s each on 4 vCPUs (Intel Xeon)."]}}